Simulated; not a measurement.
{"subject": "A step of wet etching: the Si–Ge bond of Si(OH)₃–GeH₃, attacked in water by H₂O₂ with NH₃, as an oxidant, with 3 further water molecules", "context": "The cluster is a free molecule that stands for one site of SiGe, with no lattice to hold it. The etchant is met in the SC-1 clean. Clusters and etchants are crossed systematically, so this needn't be a workable etch, and one step's rate isn't a film's etch rate.", "cluster_smiles": "O[Si:1](O)(O)[GeH3:2]", "etchant_smiles": "[OH:3][OH:4].N", "numbered_atoms": "1 is the centre, 2 leaves it, and 3 or an atom like it attacks, and parts from 4. Protons on N, O, S and halogens are free to move, so the names are of the starting forms.", "total_charge": 0, "method": {"search": "A learned potential (OrbMol-v2), with a correction for the solvent that we fitted to DFT, searched at random for the complexes, intermediates and saddles, with protons passing directly or by way of the other molecules. It kept only paths on which the named etchant breaks the named bond, though a water may bind the centre too, and which leave the cluster's other bonds whole. So an attack by another of the molecules, on another bond or on a capping group may be faster. Most of that search ran on a quicker network that we taught to copy the potential, which then refined the lowest. All structures are closed shells, so no path by way of radicals, or of the solid's own electrons and holes, was searched.", "structures_and_vibrations": "B3LYP-D4 in PySCF, in a C-PCM continuum of water with SMD's radii (but at least 2 Å for metals), then converged the lowest candidates, followed each saddle downhill to both its ends by relaxations in short steps, and gave the vibrations, by differences of its forces. Its basis is def2-SVP on H to F, and def2-TZVP on heavier atoms without the main groups' f functions, with diffuse functions on N, chalcogens and halogens. Every structure, vibration and energy here is from DFT or beyond. ", "energies": "Final energies are single points by PySCF, in the def2-TZVPD basis with density fitting, in SMD's continuum of water at 25 °C, with SMD18's radii for Br and I and at least 2 Å for each metal. Elements past Kr have def2's scalar-relativistic core potentials, and there is no other relativity, no spin–orbit coupling and no counterpoise correction. The second continuum is C-PCM, with 1.2 times the van der Waals radii (1.32 Å for H, and at least 2.4 Å for metals) and no surface tensions. The values in a vacuum are on the same structures. There most ions with two or more negative charges don't bind their last electrons, which only the basis holds in. CCSD(T) is a composite estimate of its basis limit in a vacuum, with ωB97M-V's solvation energy added: Hartree–Fock in quadruple zeta, MP2's correlation extrapolated from triple and quadruple zeta (both by PySCF), and Psi4's DLPNO-CCSD(T) less its local MP2 in triple zeta, with its normal cut-offs, but for a tight one on pairs and looser ones on triples. The bases are jun-cc-pV(n+d)Z for H, B to F and Al to Cl, cc-pwCVnZ for the d block, and aug-cc-pwCVnZ less its highest diffuse shell for the heavier p block, with core potentials from Cu on. The d block's outer cores and the heavier p block's d shells are correlated, and other cores are frozen. On 14 small reactions of ours, the local approximation was 0.014 eV (0.6% of their mean size) from canonical CCSD(T) on average, and at most 0.04 eV (3%), and bound every complex a little too weakly.", "charges_and_bond_orders": "Charges, Wiberg's bond orders (both in intrinsic atomic orbitals) and frontier levels are ωB97M-V's in SMD. Atoms are numbered by their lines in that point's own structure, and angles are in degrees.", "free_energies": "A free energy adds to each method's energy the zero-point and thermal terms of a rigid rotor and harmonic oscillator, with Grimme's free-rotor entropy for soft modes, at 1 mol/L. Each state is the lowest arrangement that was found for it, with no symmetry number or entropy of conformers, so values are for one bond. Changes of conformer and of hydrogen bonds, the moves of protons away from an intermediate's centre or within the reactants' and products' complexes, and a metal's uptake of water are all taken to be fast.", "barriers_and_rates": "The barrier is the largest rise in free energy along the path, from the separate reactants, their complex, or any intermediate that is reached before that rise's top. B3LYP-D4, with estimated thermal terms, judges which minima off the path are so reached. But where such a minimum seemed deep enough to raise the barrier, and its way in lay within about 30 kJ/mol of that top, ωB97M-V at 25 °C settles it for all methods. Every method's barrier is along the path that is lowest by ωB97M-V, which needn't be its own lowest. Rates are Eyring's, with no tunnelling or recrossing. The continuum is that of pure water at 25 °C at every temperature, which is a rough stand-in for a hot or concentrated bath, and its own entropy is counted in the energy. Bringing molecules together costs a gas's entropy here, so a barrier from the separate reactants probably grows too fast with temperature, by roughly 15 kJ/mol in 100 K, and these rates give no reliable activation energy."}, "known_errors": "These calculations missed their check against measurements, in every method. On 31 measured rates of molecules in water, ωB97M-V's barriers are 13 kJ/mol (17%) off on average, which is over a hundredfold in rate. It orders 49 of 53 clearly different pairs of molecules' rates rightly, but its differences are about as far off as the measured ones are large. Against 19 etch rates of Si, Ge and their compounds, each taken as one site's barrier, it's 27 kJ/mol (30%) off, and orders only 16 of 21 clear pairs rightly, so it doesn't predict selectivities. Its 22 activation energies are 30 kJ/mol (51%) too low on average. No molecule tested an oxidation, fluoride's attack on Si, or any bond of Si or Ge but Si–O, and nothing tested HfO₂, ZrO₂, a low-k film or any III–V compound but AlN. For bonds of Ge, ωB97M-V rightly makes SiGe slower than Si in TMAH, but with a barrier 40 kJ/mol (46%) too high. That of Ge in H₂O₂ is 57 (83%) too high, which wrongly makes it slower than Si there, though it really etches far faster. In our oxidations by peroxides, ωB97M-V is on average 14 kJ/mol (about 12% of the barrier) above CCSD(T) at 100 highest saddles whose O–O is over 1.7 Å, by up to 49, but on average level with it at 292 shorter ones. So a barrier with a long O–O is probably too high, and its choice between two mechanisms with unlike O–O lengths is unreliable. The products' complex is the lowest oxidised form that was found, which may lie further steps beyond the last saddle. In our own tests, three new searches in place of the one, with an earlier and less thorough way of following them up, moved 102 barriers by 4 kJ/mol (6%) on average, 13 of them by over 10, and by at most 26. Converging and vibrating the structures again in a triple-zeta basis on every atom moved 21 smaller cases' barriers by 1.2 kJ/mol (1.4%) on average, and by at most 4. The forces leave out the grid's response. Adding it, on a finer grid, moved 34 structures' free energies by 0.3 kJ/mol on average (0.4% of a typical barrier), and by at most 3.", "separate_reactants": {"about": "The zero of every level is the cluster alone at 1 mol/L, and the etchant together with its waters at 1 mol/L, each in the continuum. That leaves out the coming together of NH₃ and H₂O₂ from a dilute bath, whose free energy is +3 kJ/mol by ωB97M-V at 1 mol/L, from three waters round each.", "cluster": {"centre": "Si2", "centre's_charge": 1.61, "centre's_neighbours": [{"atoms": "Si2–Ge5", "group": "GeH₃, which leaves", "length_ang": 2.386, "bond_order": 0.88, "charge": 0.12}, {"atoms": "Si2–O1", "group": "OH", "length_ang": 1.647, "bond_order": 0.74, "charge": -0.92, "hydrogen_bonds_accepted": 0, "angle_from_the_leaving_atom": 112}, {"atoms": "Si2–O3", "group": "OH", "length_ang": 1.647, "bond_order": 0.74, "charge": -0.92, "hydrogen_bonds_accepted": 0, "angle_from_the_leaving_atom": 112}, {"atoms": "Si2–O4", "group": "OH", "length_ang": 1.647, "bond_order": 0.74, "charge": -0.92, "hydrogen_bonds_accepted": 0, "angle_from_the_leaving_atom": 112}], "highest_filled_eV": -9.786, "lowest_empty_eV": 0.733}, "etchant_with_its_waters": {"molecules": "H₂O₂ + NH₃ + 3 H₂O", "highest_filled_eV": -10.094}}, "mechanism": "oxidation in several steps", "lowest_path_found": [{"point": "the reactants' complex", "molecules": "GeSiH₅O₃⁻ + H₂O₂ + NH₄⁺ + 3 H₂O", "free_energy_at_25_C_kJ_per_mol": {"ωB97M-V": 19.6, "PBE0-D3(BJ)": 13.4, "r²SCAN-D4": 10.9, "LC-ωPBE-D3(BJ)": 17.9, "ωB97M-V in C-PCM": 25.3}, "energy_without_thermal_terms_by_ωB97M-V_kJ_per_mol": -50.0, "centre": "Si2", "centre's_charge": 1.53, "centre's_neighbours": [{"atoms": "Si2–Ge5", "group": "GeH₃, which leaves", "length_ang": 2.388, "bond_order": 0.88, "charge": 0.12}, {"atoms": "Si2–O1", "group": "OH", "length_ang": 1.659, "bond_order": 0.74, "charge": -0.93, "hydrogen_bonds_accepted": 0, "angle_from_the_leaving_atom": 106}, {"atoms": "Si2–O3", "group": "OH", "length_ang": 1.686, "bond_order": 0.66, "charge": -0.89, "hydrogen_bonds_accepted": 1, "angle_from_the_leaving_atom": 110}, {"atoms": "Si2–O4", "group": "O", "length_ang": 1.597, "bond_order": 0.92, "charge": -1.03, "hydrogen_bonds_accepted": 3, "angle_from_the_leaving_atom": 113}], "imaginary_modes_counted_as_real_per_cm": ["26i"]}, {"point": "saddle 1", "what": "Between the two ends of its descents, Si2–O6 forms.", "unstable_mode_per_cm": "148i", "that_mode_mostly_changes": ["Si2–O6"], "free_energy_at_25_C_kJ_per_mol": {"ωB97M-V": 48.8, "PBE0-D3(BJ)": 53.7, "r²SCAN-D4": 42.8, "LC-ωPBE-D3(BJ)": 55.1, "ωB97M-V in C-PCM": 50.6}, "energy_without_thermal_terms_by_ωB97M-V_kJ_per_mol": -28.4, "centre": "Si2", "centre's_charge": 1.55, "centre's_neighbours": [{"atoms": "Si2–Ge5", "group": "GeH₃, which leaves", "length_ang": 2.387, "bond_order": 0.87, "charge": 0.12}, {"atoms": "Si2–O1", "group": "OH", "length_ang": 1.653, "bond_order": 0.75, "charge": -0.93, "hydrogen_bonds_accepted": 0, "angle_from_the_leaving_atom": 118}, {"atoms": "Si2–O3", "group": "OH", "length_ang": 1.686, "bond_order": 0.68, "charge": -0.94, "hydrogen_bonds_accepted": 0, "angle_from_the_leaving_atom": 97}, {"atoms": "Si2–O4", "group": "OH", "length_ang": 1.675, "bond_order": 0.7, "charge": -0.9, "hydrogen_bonds_accepted": 1, "angle_from_the_leaving_atom": 122}, {"atoms": "Si2–O6", "group": "O(O)", "length_ang": 2.372, "bond_order": 0.2, "charge": -0.54, "hydrogen_bonds_accepted": 2, "angle_from_the_leaving_atom": 77}]}, {"point": "intermediate 1", "what": "an adduct", "molecules": "GeSiH₇O₅⁻ + NH₄⁺ + 3 H₂O", "free_energy_at_25_C_kJ_per_mol": {"ωB97M-V": 35.3, "PBE0-D3(BJ)": 38.0, "r²SCAN-D4": 27.2, "LC-ωPBE-D3(BJ)": 42.9, "ωB97M-V in C-PCM": 40.3}, "energy_without_thermal_terms_by_ωB97M-V_kJ_per_mol": -46.2, "centre": "Si2", "centre's_charge": 1.57, "centre's_neighbours": [{"atoms": "Si2–Ge5", "group": "GeH₃, which leaves", "length_ang": 2.428, "bond_order": 0.79, "charge": 0.07}, {"atoms": "Si2–O1", "group": "OH", "length_ang": 1.712, "bond_order": 0.63, "charge": -0.86, "hydrogen_bonds_accepted": 2, "angle_from_the_leaving_atom": 118}, {"atoms": "Si2–O3", "group": "OH", "length_ang": 1.747, "bond_order": 0.57, "charge": -0.96, "hydrogen_bonds_accepted": 0, "angle_from_the_leaving_atom": 92}, {"atoms": "Si2–O4", "group": "OH", "length_ang": 1.683, "bond_order": 0.71, "charge": -0.92, "hydrogen_bonds_accepted": 0, "angle_from_the_leaving_atom": 125}, {"atoms": "Si2–O6", "group": "O(O)", "length_ang": 1.827, "bond_order": 0.5, "charge": -0.55, "hydrogen_bonds_accepted": 1, "angle_from_the_leaving_atom": 83}]}, {"point": "saddle 2", "what": "Between the two ends of its descents, Ge5–O7 forms, Si2–Ge5 breaks, O6–O7 breaks and H14 moves from O4 to O6.", "unstable_mode_per_cm": "421i", "that_mode_mostly_changes": ["O6–O7", "Ge5–O7"], "free_energy_at_25_C_kJ_per_mol": {"ωB97M-V": 55.5, "PBE0-D3(BJ)": 46.7, "r²SCAN-D4": 15.6, "LC-ωPBE-D3(BJ)": 81.0, "ωB97M-V in C-PCM": 57.6}, "energy_without_thermal_terms_by_ωB97M-V_kJ_per_mol": -20.9, "centre": "Si2", "centre's_charge": 1.67, "centre's_neighbours": [{"atoms": "Si2–Ge5", "group": "GeH₃, which leaves", "length_ang": 2.582, "bond_order": 0.56, "charge": 0.05}, {"atoms": "Si2–O1", "group": "OH", "length_ang": 1.7, "bond_order": 0.64, "charge": -0.88, "hydrogen_bonds_accepted": 1, "angle_from_the_leaving_atom": 92}, {"atoms": "Si2–O3", "group": "OH", "length_ang": 1.675, "bond_order": 0.7, "charge": -0.92, "hydrogen_bonds_accepted": 0, "angle_from_the_leaving_atom": 90}, {"atoms": "Si2–O4", "group": "OH", "length_ang": 1.705, "bond_order": 0.64, "charge": -0.91, "hydrogen_bonds_accepted": 1, "angle_from_the_leaving_atom": 166}, {"atoms": "Si2–O7", "group": "O(O)", "length_ang": 1.713, "bond_order": 0.65, "charge": -0.58, "hydrogen_bonds_accepted": 1, "angle_from_the_leaving_atom": 71}], "other_changing_bonds": [{"atoms": "Ge5–O7", "length_ang": 2.584, "bond_order": 0.16}, {"atoms": "O6–O7", "length_ang": 1.633, "bond_order": 0.8}]}, {"point": "the products' complex", "molecules": "GeSiH₅O₄⁻ + NH₄⁺ + 4 H₂O", "free_energy_at_25_C_kJ_per_mol": {"ωB97M-V": -445.4, "PBE0-D3(BJ)": -432.3, "r²SCAN-D4": -445.9, "LC-ωPBE-D3(BJ)": -440.5, "ωB97M-V in C-PCM": -436.0}, "energy_without_thermal_terms_by_ωB97M-V_kJ_per_mol": -522.7, "centre": "Si2", "centre's_charge": 1.86, "centre's_neighbours": [{"atoms": "Si2–Ge5", "group": "GeH₃(O), which leaves", "length_ang": 3.164, "bond_order": 0, "charge": 0.82}, {"atoms": "Si2–O1", "group": "O", "length_ang": 1.59, "bond_order": 0.95, "charge": -1.08, "hydrogen_bonds_accepted": 2}, {"atoms": "Si2–O3", "group": "OH", "length_ang": 1.664, "bond_order": 0.7, "charge": -0.93, "hydrogen_bonds_accepted": 0}, {"atoms": "Si2–O4", "group": "OH", "length_ang": 1.65, "bond_order": 0.72, "charge": -0.95, "hydrogen_bonds_accepted": 0}, {"atoms": "Si2–O7", "group": "O(Ge)", "length_ang": 1.66, "bond_order": 0.69, "charge": -0.98, "hydrogen_bonds_accepted": 1}]}], "barrier": {"at_25_C_kJ_per_mol": {"ωB97M-V": 55.5, "PBE0-D3(BJ)": 53.7, "r²SCAN-D4": 42.8, "LC-ωPBE-D3(BJ)": 81.0, "ωB97M-V in C-PCM": 57.6}, "range_over_the_methods_kJ_per_mol": 38.2, "that_range_as_percent_of_ωB97M-V's_barrier": 69, "by_ωB97M-V_it_runs": "from the separate reactants to saddle 2", "its_parts_by_ωB97M-V_kJ_per_mol": {"energy_in_a_vacuum": -3.2, "the_continuum": -17.7, "zero_point_energy": 15.2, "thermal_enthalpy": -4.2, "minus_T_times_entropy": 65.5}, "the_same_rise_by_the_structures'_B3LYP-D4_kJ_per_mol": 46.4}, "rates": [{"celsius": 25, "barrier_by_ωB97M-V_kJ_per_mol": 55.5, "log10_of_the_rate_per_second_with_1_mol_per_L_of_etchant_with_its_parts_together": {"ωB97M-V": 3.1, "PBE0-D3(BJ)": 3.4, "r²SCAN-D4": 5.3, "LC-ωPBE-D3(BJ)": -1.4, "ωB97M-V in C-PCM": 2.7}}, {"celsius": 80, "barrier_by_ωB97M-V_kJ_per_mol": 67.4, "log10_of_the_rate_per_second_with_1_mol_per_L_of_etchant_with_its_parts_together": {"ωB97M-V": 2.9, "PBE0-D3(BJ)": 3.2, "r²SCAN-D4": 4.8, "LC-ωPBE-D3(BJ)": -0.9, "ωB97M-V in C-PCM": 2.6}}], "net_reaction": {"about": "That bond's reaction with the neutral reagent, between separate molecules in the continuum with no explicit water, each at 1 mol/L but for water, which is pure. The path's own products may differ from these, as by taking up water. Against eight measured equilibria, ωB97M-V's net reactions are 28 kJ/mol (109%) too favourable for the four in which HF replaces a borate's OH, and 6 (47%) off on average for the rest.", "smiles": "OO + O[Si](O)(O)[GeH3] >> O + O[Si](O)(O)[O][GeH3]", "free_energy_at_25_C_kJ_per_mol": {"ωB97M-V": -469.8, "PBE0-D3(BJ)": -448.8, "r²SCAN-D4": -460.3, "LC-ωPBE-D3(BJ)": -463.4, "CCSD(T)": -477.1, "ωB97M-V in C-PCM": -467.1}, "energy_without_thermal_terms_by_ωB97M-V_kJ_per_mol": -487.4}, "starts_in_the_search": 8355, "series": ["Si–GeH₃, with OH or GeH₃ on the centre, in which what changes is the number of GeH₃ groups on the centre", "Si–GeH₃, with H or OH on the centre, in which what changes is the number of OH groups on the centre", "Si–GeH₃, with OH or F on the centre, in which what changes is the number of F groups on the centre", "M(OH)₃–M′H₃, in which what changes is the elements M and M′", "Si(OH)₃–GeH₃ with each etchant"], "structures_ang": {"the separate cluster": ["O -0.523 -1.989 -0.038", "Si 0.410 -0.636 0.072", "O 1.190 -0.722 1.519", "O 1.567 -0.769 -1.092", "Ge -0.868 1.366 -0.151", "H -1.134 -2.079 -0.785", "H 0.675 -0.618 2.335", "H 2.160 -0.019 -1.254", "H -1.792 1.560 1.068", "H -1.745 1.314 -1.419", "H 0.060 2.593 -0.255"], "the reactants' complex": ["O 1.936 -0.935 -0.181", "Si 0.460 -1.097 0.559", "O -0.556 -1.932 -0.496", "O -0.250 0.300 0.871", "Ge 0.862 -2.412 2.512", "O 1.597 0.579 -2.534", "O 1.404 2.002 -2.404", "N -2.019 1.378 -0.810", "O -0.904 -0.406 -2.781", "O -1.079 0.853 3.355", "O 1.157 2.434 0.213", "H 1.942 -0.360 -0.981", "H -0.286 -2.830 -0.743", "H -1.840 2.382 -0.908", "H 1.854 -1.714 3.468", "H 1.444 -3.809 2.193", "H -0.446 -2.637 3.306", "H 0.679 0.245 -2.730", "H 1.338 2.138 -1.412", "H -1.837 0.902 -1.712", "H -1.352 0.950 -0.083", "H -2.996 1.237 -0.536", "H -0.858 -1.087 -2.068", "H -1.183 -0.870 -3.585", "H -0.767 0.629 2.434", "H -0.975 0.028 3.852", "H 0.663 1.622 0.537", "H 2.014 2.410 0.666"], "saddle 1": ["O 0.788 -1.976 1.353", "Si -0.547 -1.495 0.505", "O -1.537 -2.852 0.649", "O -1.479 -0.382 1.341", "Ge -0.420 -1.497 -1.879", "O 0.634 0.507 0.031", "O 0.609 1.345 1.233", "N -1.019 2.168 -1.268", "O -3.378 0.944 -0.192", "O 3.188 0.470 -0.628", "O 2.808 -0.166 1.997", "H 1.506 -1.334 1.541", "H -1.819 -3.080 1.548", "H 1.371 0.990 1.743", "H -1.473 -0.557 -2.510", "H 0.956 -1.036 -2.408", "H -0.678 -2.905 -2.469", "H -0.300 1.502 -0.823", "H -0.952 0.418 1.560", "H -0.964 2.118 -2.289", "H -0.844 3.132 -0.970", "H -1.966 1.868 -0.953", "H -3.962 1.458 0.385", "H -2.806 0.422 0.418", "H 2.192 0.487 -0.475", "H 3.337 -0.277 -1.225", "H 3.246 0.010 1.130", "H 3.509 -0.281 2.655"], "intermediate 1": ["O -0.215 -0.042 -1.718", "Si -1.633 0.532 -0.949", "O -2.615 -0.379 -2.070", "O -2.231 2.012 -1.483", "Ge -2.496 -0.727 0.939", "O -0.618 1.327 0.345", "O 0.126 2.532 -0.053", "N 1.101 -2.085 -0.232", "O 2.926 -0.344 1.000", "O 0.830 0.483 2.457", "O 2.205 1.199 -1.230", "H 1.446 0.659 -1.547", "H -3.567 -0.228 -1.981", "H -1.781 2.765 -1.069", "H -2.382 -0.121 2.361", "H -1.810 -2.119 1.032", "H -4.004 -1.047 0.746", "H -0.403 -0.468 -2.568", "H 0.956 2.152 -0.446", "H 0.449 -2.478 0.457", "H 1.880 -1.591 0.259", "H 0.595 -1.389 -0.824", "H 3.745 -0.521 1.486", "H 2.266 0.003 1.660", "H 0.918 1.256 3.034", "H 0.254 0.782 1.704", "H 1.471 -2.841 -0.816", "H 2.587 0.676 -0.493"], "saddle 2": ["O 0.608 -1.358 -1.513", "Si -0.958 -0.735 -1.288", "O -2.030 -1.260 -2.463", "O -1.275 -1.843 -0.032", "Ge -0.416 1.357 -2.701", "O -2.315 0.429 0.926", "O -1.435 0.668 -0.428", "N 0.980 1.777 0.936", "O -0.372 0.396 2.971", "O 2.465 -0.568 0.356", "O 0.626 -1.939 2.007", "H 1.039 -1.069 -2.331", "H 1.897 -0.898 -0.382", "H -1.948 -1.461 0.561", "H 0.349 0.916 -3.996", "H 0.512 2.446 -2.085", "H -1.649 2.143 -3.230", "H -1.623 0.499 1.625", "H 0.620 1.546 1.881", "H 1.690 1.059 0.677", "H 0.184 1.703 0.281", "H 1.382 2.719 0.908", "H -0.653 0.376 3.898", "H -0.006 -0.505 2.764", "H -2.458 -2.108 -2.267", "H 3.381 -0.719 0.081", "H -0.020 -1.999 1.263", "H 1.427 -1.570 1.582"], "the products' complex": ["O -1.036 -0.737 1.440", "Si -1.742 -0.032 0.203", "O -3.358 -0.410 0.080", "O -1.801 1.616 0.262", "Ge -1.337 0.000 -2.935", "O 0.759 0.576 2.816", "O -0.976 -0.460 -1.207", "N 0.769 -2.602 1.062", "O 1.788 -0.862 -0.986", "O 0.481 2.783 -0.676", "O 2.292 1.284 0.730", "H -0.030 -1.886 1.256", "H -3.600 -1.318 0.309", "H -0.987 2.081 -0.058", "H -0.518 1.264 -3.239", "H -2.849 0.249 -3.045", "H -0.870 -1.206 -3.760", "H 0.021 0.103 2.311", "H 0.336 1.339 3.237", "H 0.391 -3.493 0.727", "H 1.323 -2.771 1.907", "H 1.364 -2.174 0.325", "H 0.827 -0.698 -1.115", "H 2.078 -0.116 -0.415", "H 0.538 2.490 -1.599", "H 1.200 2.291 -0.209", "H 3.151 1.629 1.017", "H 1.786 1.058 1.560"]}, "run_times": ["search by a learned potential (OrbMol-v2) plus a model of solvation (28 atoms): 1,311 s on 32 vCPUs (AMD EPYC).", "convergence of saddles, with the descents to their ends, by B3LYP-D4 in C-PCM water, in PySCF, 2 runs (28 atoms): 668 to 772 s each on 8 vCPUs (AMD EPYC, Intel Xeon).", "relaxation of the lowest candidates by B3LYP-D4 in C-PCM water, in PySCF, 4 runs (28 atoms): 273 to 813 s each on 8 vCPUs (AMD EPYC, Intel Xeon).", "vibrations by B3LYP-D4 in C-PCM water, in PySCF, 6 runs (28 atoms): 547 to 1,286 s each on 32 vCPUs (AMD EPYC, Intel Xeon).", "search by a learned potential (OrbMol-v2) plus a model of solvation, 3 runs (11 to 17 atoms): 26 to 508 s each on 16 vCPUs (AMD EPYC, Intel Xeon).", "relaxation of the lowest candidates by B3LYP-D4 in C-PCM water, in PySCF, 5 runs (3 to 17 atoms): 17 to 174 s each on 4 vCPUs (AMD EPYC).", "vibrations by B3LYP-D4 in C-PCM water, in PySCF, 4 runs (3 to 12 atoms): 7 to 251 s each on 4 vCPUs (AMD EPYC, Intel Xeon).", "vibrations by B3LYP-D4 in C-PCM water, in PySCF (17 atoms): 131 s on 16 vCPUs (Intel Xeon).", "search by a learned potential (OrbMol-v2) plus a model of solvation, 2 runs (3 to 4 atoms): 10 to 60 s each on 4 vCPUs (AMD EPYC).", "def2-TZVPD single points in PySCF, in four functionals in SMD water, and in ωB97M-V also in C-PCM and a vacuum, 10 runs (3 to 28 atoms): 18 to 1,504 s each on 4 vCPUs (AMD EPYC)."]}